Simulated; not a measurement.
{"formula": "CrAl8", "space_group": "I4/mmm", "property": "magnetic ground state among collinear orders", "method": {"name": "r²SCAN", "program": "dft", "known_error": "On metals of V to Ni other than oxides and halides in our tests, it told rightly whether a magnet has a net moment or is an antiferromagnet in 82 of 96, made strong magnets' net moments 14% too large on average, and gave moments to 13 of 22 that have no magnetic order. Its competing phases and elements may have used any of our builds. Put on one zero, their energies agreed within 0.13 meV per atom in nine of ten, but about one magnetic run in fifty ended in another state."}, "notes": ["The moments are spins alone, and a site's is that within a sphere whose radius is about 0.4 of its atom's shortest bond.", "The polarisation is averaged over about 0.1 eV.", "Moments that are too large can reverse the polarisation's sign, as they do in iron.", "r²SCAN puts the magnetic metals Cr, Fe and Co too low in energy beside many of their compounds, so one that has been made can seem unstable, most of all where that element is among its competing phases.", "In our tests r²SCAN made most magnetic metals' net moments too large, a few by over half. A weak moment can be several times too large, and even a large one may not be real."], "caution": "Some of these results are doubtful; see the notes after them.", "values": {"magnetic_order": "ferromagnetic", "kind_of_order_is_decided_in_this_method": true, "net_moment_μB_per_formula_unit": 3.2, "magnetisation_T": 0.27, "site_moments_μB": {"Cr": 3.01}, "spin_polarisation_at_fermi_level_percent": 8, "list_of_orders": [{"order": "parallel spins", "energy_meV_per_magnetic_atom": 0}, {"order": "spins opposed in none of the Cr–Cr pairs at 3.94 Å and 1/4 at 6.29 Å", "energy_meV_per_magnetic_atom": 13.0}, {"order": "spins opposed in none of the Cr–Cr pairs at 3.94 Å and half at 6.29 Å", "energy_meV_per_magnetic_atom": 23}, {"order": "spins opposed in none of the Cr–Cr pairs at 3.94 Å and all at 6.29 Å", "energy_meV_per_magnetic_atom": 57}, {"order": "spins opposed in all of the Cr–Cr pairs at 3.94 Å and half at 6.29 Å", "energy_meV_per_magnetic_atom": 83}]}, "structure": {"cell": {"a": 8.446, "c": 3.941}, "sites": [["Cr", "2a", 0, 0, 0], ["Al", "8h", 0.3379, 0.3379, 0], ["Al", "8i", 0.3288, 0, 0]], "relaxed_in": "r²SCAN", "starting_structure": "a calculated one from the Alexandria database"}, "ground_state": {"method": "r²SCAN", "program": "dft", "energy_above_hull_meV_per_atom": 61}, "notes_on_the_results": {"notes": ["By their coarse meshes of k-points, the list's energies can be several meV off.", "This is the lowest state found from five collinear starts. The list's distances and energies, per Cr, are from rougher runs with fewer k-points, on the structure relaxed from parallel spins. With the two compared states relaxed and with the full k-points, the best other state lies 5.3 meV per Cr higher. The best other state turns over less often than the simplest orders do, as with two layers up and two down, or unevenly, as with one spin in four. Against parallel spins, the lowest of the simplest lies at +23 meV per Cr with the full k-points."]}}